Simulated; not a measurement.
{"material": "amorphous In₂O₃", "defect": "holes trapped by the film itself, singly and as a closed-shell pair", "method": "These results are calculated by density functional theory, in the hybrid HSE06 unless a key names another functional. The film is modelled by 6 periodic cells, with no surface, which were chosen from 8 for a low energy and a wide gap. First the learned potential PET-MAD-S 1.6 quenched them from the melt at about 60 K/ps, with springs to keep hot anions from pairing. r²SCAN then aged each by keeping whichever of over 100 local disturbances lowered it, and r²SCAN+rVV10 relaxed it to zero stress. Plain r²SCAN then relaxed its atoms once more. Each site is one cell, with the deepest trap that was found in it at each charge. A pair can lie elsewhere than a single carrier, or switch several bonds, so U needn't be one trap's. Our plane-wave PAW DFT code relaxed each charge at fixed volume and spin, first in r²SCAN (500 eV) from distorted starts and from the neighbouring charges' structures, and then in HSE06 (450 eV) from the best of those, at the k-point (¼, ¼, ¼), with Γ too for the band edges. Spin–orbit coupling and zero-point motion are left out. Charged cells have Kumagai and Oba's correction, and vertical levels that of Gake et al., both in our own code, with the film's dielectric constants from perturbation theory in r²SCAN, at Γ in one to three of its cells.", "known_error": "In our tests, mostly on vacancies, H and main-group guests in oxides and nitrides, a site's thermodynamic level in HSE06 moved by 0.05 eV in VASP at the same structures (root mean square), by 0.2 in a cell four times as large, and by 0.2 with 60% more starts, which moved a mean of six sites by 0.1. Most hardly moved, and a few by 1 eV or more. Those starts moved HSE06's vertical levels by 0.4 eV, and formation energies in both HSE06 and r²SCAN by 0.2, apart from two sites in Si₃N₄. Where we compared them, HSE06's gaps of such cells lay from about 1.5 eV under measured ones (SiO₂ and AlN) to about 1 over (Nb₂O₅), so whether a level near an edge is in a real film's gap isn't settled.", "check_against_measurements": "In HSE06, eleven vertical levels in amorphous oxides were 0.9 eV from measured absorption, photoemission and detrapping energies (root mean square), which misses our bar of 0.6, though an absorption also has the attraction that these leave out. The error in a change was 1.2 eV, against 2.1 for predicting none. HSE06's thermodynamic levels in two silicate glasses failed against redox potentials in melts: under 80% of pairs were in order, and changes were worse than predicting none. A melt compensates each charge and these cells don't, and the errors follow the defect's charge, by about 1 eV for each unit.", "definitions": "A level is the Fermi level at which two relaxed charges are equal in energy, whatever barrier lies between them. A vertical level keeps the atoms of its first charge, and has no attraction between electron and hole. Each method's edges are its own highest filled and lowest empty levels of the same cell with nothing added. They can be tail states, and they and the film's own traps can lie on the miscoordinated atoms that a fast quench leaves. U is the level at which a charge gains an electron less that at which it loses one. A carrier counts as spread if under about half of it lies in a sphere of 15 atoms' volume. So small a cell can't hold a shallow, hydrogen-like state. A state with no unpaired electron is spin-restricted. Each method has its own state of each charge, which is the lowest that it found, except that one with a spread carrier has to be 0.7 eV lower to count. Charges that weren't tried can be lower, as the film itself can trap further carriers. A bond is any contact within 0.45 Å of the covalent radii's sum that no third atom bridges at over 80°. An atom's spin or share is that in its Voronoi cell.", "charges_tried": ["+2", "+1", "0"], "site": "2 of 6", "the_host_cells_atoms_by_number_of_bonds_in_r2scan": {"In": {"5": 19, "6": 22, "7": 1}, "O": {"3": 18, "4": 45}}, "structure_before_relaxing_made_from_the_r2scan_host": {"lattice_angstrom": [[11.011, 0.068, -0.165], [0.068, 11.144, -0.133], [-0.165, -0.133, 11.095]], "positions_angstrom": {"In1": [7.03, -0.02, 6.07], "In2": [4.35, 1.04, 2.38], "In3": [1.5, 3.74, 6.11], "In4": [4.07, 0.59, 5.66], "In5": [9.76, 1.9, 5.85], "In6": [2.06, 3.99, 1.46], "In7": [8.96, 6.76, 9.19], "In8": [4.43, 3.68, 4.16], "In9": [1.28, 1.37, 3.25], "In10": [10.32, 9.56, 10.02], "In11": [4.22, 0.92, 9.65], "In12": [7.34, 2.62, 3.41], "In13": [8.69, 1.76, 9.04], "In14": [-0.02, 4.13, 9.11], "In15": [7.25, 8.34, 1.1], "In16": [4.7, 8.83, 3.57], "In17": [3.18, 4.11, 9.5], "In18": [10.09, 4.4, 3.82], "In19": [7.63, 0.73, 0.72], "In20": [4.25, 5.98, 6.35], "In21": [1.49, 9.85, 4.96], "In22": [9.9, 9.94, 6.85], "In23": [6.92, 6.03, 3.45], "In24": [5.56, 6.45, 9.33], "In25": [1.92, 6.56, 4.07], "In26": [0.68, 6.75, 7.15], "In27": [6.13, 3.58, 0.26], "In28": [6.62, 7.95, 6.31], "In29": [1.81, 6.92, 10.54], "In30": [9.26, 10.92, 3.19], "In31": [5.74, 3.12, 7.5], "In32": [9.79, 3.22, 0.81], "In33": [9.64, 7.81, 4.27], "In34": [10.13, 6.5, 1.19], "In35": [7.06, 9.64, 9.37], "In36": [8.12, 4.97, 6.66], "In37": [1.24, 9.05, 1.87], "In38": [1.43, 0.95, 7.62], "In39": [1.14, 0.89, 10.77], "In40": [4.53, 5.98, 1.22], "In41": [3.15, 8.77, 7.74], "In42": [4.33, 9.76, 0.11], "O43": [5.11, 10.19, 2.05], "O44": [9.52, 5.24, 10.54], "O45": [8.65, 11.01, 9.92], "O46": [2.85, 0.16, 3.95], "O47": [2.54, 7.28, 6.13], "O48": [4.61, 4.86, 8.09], "O49": [2.59, 8.57, 3.64], "O50": [8.52, 7.2, 2.42], "O51": [8.08, 10.14, 1.71], "O52": [0.18, 7.49, 3.02], "O53": [2.35, 1.99, 9.32], "O54": [7.79, 3.33, 7.94], "O55": [5.53, 1.05, 7.16], "O56": [5.88, -0.08, 10.57], "O57": [8.72, 9.61, 4.87], "O58": [3.71, 6.19, 10.29], "O59": [3.35, 0.65, 0.51], "O60": [6.16, 1.99, 1.69], "O61": [5.39, 7.1, 4.83], "O62": [9.91, 8.45, 8.28], "O63": [7.83, 2.53, 10.87], "O64": [9.98, 5.62, 7.68], "O65": [8.27, 4.38, 2.69], "O66": [6.4, 5.63, 0.02], "O67": [8.12, 6.62, 5.2], "O68": [0.27, 2.66, 4.56], "O69": [1.69, 4.87, 7.91], "O70": [3.0, 2.7, 2.93], "O71": [0.55, 10.55, 0.57], "O72": [0.06, 2.7, 7.42], "O73": [5.48, 9.96, 5.2], "O74": [7.41, 9.51, 7.35], "O75": [1.59, 7.82, 8.71], "O76": [5.72, 7.46, 2.23], "O77": [2.99, 4.85, 5.04], "O78": [5.36, 1.8, 4.26], "O79": [8.74, 3.63, 5.21], "O80": [0.32, 10.54, 3.27], "O81": [2.81, 2.13, 6.41], "O82": [2.68, 5.85, 2.25], "O83": [4.92, 7.66, 7.63], "O84": [0.08, 0.13, 6.09], "O85": [0.31, 5.56, 5.18], "O86": [8.73, 0.65, 7.25], "O87": [5.87, 4.4, 5.75], "O88": [5.76, 8.32, 10.48], "O89": [10.94, 4.69, 1.92], "O90": [8.12, 1.07, 4.62], "O91": [10.43, 2.46, 10.0], "O92": [9.04, 1.66, 2.17], "O93": [0.21, 7.83, 0.25], "O94": [3.97, 3.93, 0.47], "O95": [3.68, 10.12, 9.2], "O96": [0.08, 8.41, 5.86], "O97": [0.82, 2.22, 1.38], "O98": [8.41, 8.28, 10.51], "O99": [1.36, 4.76, 10.62], "O100": [7.26, 6.47, 7.96], "O101": [0.39, 10.95, 8.88], "O102": [2.91, 8.42, 0.78], "O103": [5.14, 2.74, 9.5], "O104": [5.55, 4.65, 2.72], "O105": [2.72, 10.44, 6.56]}}, "gap_in_hse06_ev": 2.09, "gap_in_r2scan_ev": 1.08, "levels": [{"charges": "+2/+1", "above_valence_edge_in_hse06_ev": 1.4, "below_conduction_edge_in_hse06_ev": 0.69, "above_valence_edge_in_r2scan_ev": 0.31}, {"charges": "+1/0", "above_valence_edge_in_hse06_ev": 0.64, "below_conduction_edge_in_hse06_ev": 1.46, "above_valence_edge_in_r2scan_ev": -0.02}, {"charges": "+2/0", "above_valence_edge_in_hse06_ev": 1.02, "below_conduction_edge_in_hse06_ev": 1.07, "above_valence_edge_in_r2scan_ev": 0.14}], "vertical_levels": [{"from_charge": "+1", "to_charge": "0", "above_valence_edge_in_hse06_ev": 2.01, "below_conduction_edge_in_hse06_ev": 0.08}], "u_by_charge_in_hse06_ev": {"+1": -0.77}, "states_in_hse06": [{"charge": "+2", "unpaired_electrons": 0, "carriers": "bound", "lowest_of_the_charges_tried_at_fermi_levels": "below 1.02 eV", "correction_included_in_hse06_ev": 0.43, "new_bonds_between_anions": ["O94–O103 at 1.45 Å"], "trapped_pairs": [{"what": "two holes, in a new bond", "mainly_on": [{"atom": "O94", "bonds": "O at 1.45, In at 2.19, In at 2.19 Å"}, {"atom": "O103", "bonds": "O at 1.45, In at 2.06, In at 2.23 Å"}]}], "other_minima": [{"uncorrected_energy_over_this_in_hse06_ev": 0.65, "unpaired_electrons": 0}], "unpaired_electrons_tried_in_either_method": [0], "starts": {"HSE06": 2, "r²SCAN": 16}, "largest_force_ev_per_angstrom": 0.04, "relaxed_positions_of_atoms_that_moved_over_0.15_angstrom": {"In1": [6.93, -0.02, 6.22], "In6": [1.84, 4.06, 1.53], "In8": [4.37, 3.77, 4.02], "In11": [4.3, 0.87, 9.53], "In12": [7.29, 2.48, 3.6], "In15": [7.31, 8.19, 1.05], "In16": [4.72, 8.97, 3.65], "In17": [3.09, 4.11, 9.33], "In18": [9.94, 4.35, 3.77], "In22": [9.79, 9.87, 6.74], "In27": [6.59, 3.99, 0.81], "In28": [6.65, 7.84, 6.41], "In30": [9.17, 10.79, 3.21], "In32": [9.87, 2.94, 0.83], "In39": [1.31, 0.87, 10.77], "In40": [4.43, 6.44, 1.31], "O44": [9.65, 5.38, 10.4], "O53": [2.48, 2.02, 9.26], "O58": [3.75, 5.97, 10.39], "O65": [7.97, 4.32, 2.74], "O66": [6.56, 5.98, 0.18], "O70": [3.01, 2.8, 2.72], "O71": [0.75, 10.5, 0.6], "O73": [5.38, 10.11, 5.25], "O76": [5.78, 7.63, 2.37], "O78": [5.25, 1.9, 4.29], "O87": [5.78, 4.44, 5.61], "O89": [10.76, 4.6, 1.87], "O90": [8.08, 0.93, 4.72], "O94": [4.98, 3.56, -0.6], "O99": [1.47, 4.64, 10.65], "O101": [0.54, 11.01, 8.99], "O102": [3.11, 8.28, 0.79], "O103": [5.44, 2.59, 9.5], "O104": [5.34, 4.87, 2.51]}}, {"charge": "+1", "unpaired_electrons": 1, "carriers": "bound", "correction_included_in_hse06_ev": 0.12, "atoms_with_most_spin": [{"atom": "O94", "spin": 0.75, "bonds": "In at 2.24, In at 2.29, In at 2.31, In at 2.36 Å"}, {"atom": "O58", "spin": 0.22, "bonds": "In at 2.09, In at 2.14, In at 2.16, In at 2.26 Å"}], "other_minima": [{"uncorrected_energy_over_this_in_hse06_ev": 0.05, "unpaired_electrons": 1}, {"uncorrected_energy_over_this_in_hse06_ev": 0.22, "unpaired_electrons": 1}], "unpaired_electrons_tried_in_either_method": [1], "starts": {"HSE06": 6, "r²SCAN": 8}, "largest_force_ev_per_angstrom": 0.014, "relaxed_positions_of_atoms_that_moved_over_0.15_angstrom": {"In17": [3.12, 4.04, 9.37], "In40": [4.53, 6.13, 1.34], "O58": [3.71, 5.96, 10.4], "O65": [8.17, 4.38, 2.81], "O104": [5.46, 4.79, 2.74]}}, {"charge": "0", "unpaired_electrons": 0, "lowest_of_the_charges_tried_at_fermi_levels": "above 1.02 eV", "unpaired_electrons_tried_in_either_method": [0], "starts": {"HSE06": 2, "r²SCAN": 3}, "largest_force_ev_per_angstrom": 0.005}]}